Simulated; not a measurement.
{"formula": "Ca5In2P6", "space_group": "Pbam", "property": "effective masses", "method": {"name": "r²SCAN without spin–orbit coupling or phonons, as the bare bands' conductivity masses, averaged over each edge's carriers at 300 K", "program": "The DFT code and BoltzTraP2 26.3.1", "known_error": "In our tests against HSE06 with spin–orbit coupling, r²SCAN's mean masses were 8% off for the electrons of 12 semiconductors and 13% off for the holes of nine, which were mostly too light."}, "notes": ["A carrier's mass is the harmonic mean over directions.", "The distance to the next band is the least at one k-point, among the states within 0.1 eV of the edge.", "Spin–orbit coupling splits a degenerate valence top, and can make the holes' density-of-states mass lighter.", "Coordinates of k are in the reciprocal axes of the conventional cell."], "values": {"electron_mass_mₑ": 0.42, "electron_masses_by_direction_mₑ": {"along c": 0.27, "along b": 0.38, "along a": 1.4}, "electron_density_of_states_mass_mₑ": 0.76, "effective_density_of_conduction_states_at_300_K_per_cm3": 1.7e+19, "conduction_bottom_at": "near k = (0, 0.44, 0)", "distance_to_the_next_conduction_band_eV": 0.0, "hole_mass_mₑ": 0.63, "hole_masses_by_direction_mₑ": {"along c": 0.25, "along b": 1.6, "along a": 28}, "hole_density_of_states_mass_mₑ": 2.5, "effective_density_of_valence_states_at_300_K_per_cm3": 1e+20, "valence_top_at": "zone-boundary point k = (0.5, 0.5, 0)", "distance_to_the_next_valence_band_eV": 0.0}, "structure": {"cell": {"a": 11.22, "b": 13.04, "c": 4.158}, "sites": [["Ca", "2a", 0, 0, 0], ["Ca", "4g", 0.0883, 0.2528, 0], ["Ca", "4g", 0.1809, 0.5101, 0], ["In", "4h", 0.1667, 0.7154, 0.5], ["P", "4g", 0.1602, 0.826, 0], ["P", "4h", 0.0248, 0.4159, 0.5], ["P", "4h", 0.1518, 0.0991, 0.5]], "relaxed_in": "r²SCAN", "starting_structure": "a calculated one from the Alexandria database"}, "ground_state": {"method": "r²SCAN", "program": "dft", "energy_above_hull_meV_per_atom": 6, "magnetic_order": "none"}, "notes_on_the_results": {"notes": ["The valence band comes within 0.02 eV of its top at a point near k = (0, 0.44, 0) too.", "Two bands meet at the valence top, to within 5 meV.", "The remaining notes are on the crystal's structure and ground state.", "At its size, the gap in r²SCAN is typically 20 to 40% too narrow, by our tests, and can be under half the real one."]}, "run_times": {"this_property": ["r²SCAN single point with band energies, 6 runs (26 atoms, 40 k-points): from 16 s (bands at 27 k-points) to 54 s (bands at 320 k-points) on 16 vCPUs (AMD EPYC), summing to 3.3 min.", "r²SCAN single point with band energies (26 atoms, 40 k-points, bands at 2 k-points): 29 s on 4 vCPUs (AMD EPYC).", "BoltzTraP2, band interpolation and Boltzmann transport (26 atoms, 5 bands, 480 irreducible k-points): 9 s on 4 vCPUs (Intel Xeon).", "Together these used 56 vCPU-minutes."]}}